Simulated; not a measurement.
{"material": "amorphous SiO₂/largely crystalline HfO₂ with an oxide layer of Pr, at 3.6×10¹⁴ cations/cm²", "family": "thinner and thicker dipole layers between amorphous silica and largely crystalline hafnia", "design": {"dopant": "Pr", "codopant": null, "share": 50, "cations": 4}, "added_cations_1e14_per_cm2": {"Pr": 3.63}, "method": "Learned potentials made this structure. NEP89 quenched the two films, and PET-MAD relaxed them, and then, with every mass set to 25 u, melted the middle of the stack at 5000 K, held it at 3200 K for 4.5 ps, cooled it to 1400 K in 9 ps and then to 100 K, and relaxed it. r²SCAN in our DFT code at 500 eV (PAW, Γ point, dipole correction) then relaxed it for up to 12 steps, towards 0.12 eV/Å. Atoms tagged 0 stayed where the potentials put them, and those tagged 2 moved as one body. The undoped stacks' and crystalline oxides' values were calculated beforehand in our DFT code, with the same PAW files. A threshold shift is the vacuum step of a blank, which is the same stack with a layer of HfO₂, less this stack's. The learned potential is poor for open 4f shells, so it melted La in place of Pr, and only the DFT relaxation tells the two apart. There Pr is trivalent, with its 4f electrons held in the core, so their levels are left out of the gap. The blank's layer has as many cations as this one. What HSE06 adds to the blank is taken from a blank with eight. No cell was tested for whether bonds still join the silica to the hafnia.", "check_against_measurements": "At this dose the method failed its check. With La, Al and Y, mean shifts from the blank were 0.165 V off, where predicting no shift gives 0.166, though the three came out in the measured order. From the stack with no layer, which wasn't the check's zero, they were 0.05 V off. The measured values were interpolated or scaled from other doses, and the other elements and quantities are unchecked at this one. No measured shift was compared for Pr.", "limits": "There is no silicon channel, gate metal or fixed charge, and the layer was put at the interface by hand. The potentials have no explicit long-range electrostatics. PET-MAD's energies favour large dipoles more than r²SCAN's do, so it probably exaggerates differences between layers. The slab's free faces can set its gap. The melt's height is fixed by an assumed volume for each oxide, which the added thickness mostly repeats.", "note": "This is one small glass. Its step scatters from glass to glass by 0.6 to 1.2 V, depending on the layer, so only the mean of many is a prediction. A state's shares are as our DFT code divides it among the atoms, and another division would give other shares.", "caution": "Some of these results are doubtful; see the notes after them.", "zero_of_the_shifts": "The blank only adds HfO₂ to HfO₂, which should shift nothing, yet its vacuum step lies 0.21 ± 0.05 V from that of the stack with no layer, for an unknown cause. So the zero of these shifts is unsure by about that much, and those from the blank were mostly more negative than the measured ones.", "threshold_shift_of_all_cells_V": {"mean": -0.309, "standard_error": 0.072, "cells": 127, "mean_from_the_stack_with_no_layer": -0.095}, "r2SCAN": {"vacuum_step_hafnia_less_silica_eV": -0.703, "slab_gap_eV": 4.395, "highest_filled_state_shares": {"O": 0.95, "Si": 0.0, "Hf": 0.05, "Pr": 0.0}, "lowest_empty_state_shares": {"O": 0.45, "Si": 0.01, "Hf": 0.51, "Pr": 0.03}, "threshold_shift_V": -0.868, "largest_force_left_eV_per_angstrom": 0.34, "dopants": {"Pr": {"effective_coordination_number": 5.56, "oxygen_bond_angstrom": 2.437, "share_of_its_oxygens_on_Si": 0.5, "share_of_its_oxygens_on_Hf": 0.6}}, "Si_O_Si_bridges": 45, "oxygens_on_one_Si": 6, "O_O_bonds": 0}, "structure_from_the_learned_potentials": {"cell_angstrom": [10.5, 10.5, 28.0], "elements": "O O O O O Si Si O O O O O O O Si O O Si O O O Si Si Si Si O O Si O O O Si O Si O O O O O O O Si O O O Si O Si O O Si Si O O Si O Si O O Si Si O O O Si O Si O O Si O Si Hf Hf Hf Hf Hf O O O O Hf O O Hf O Hf Hf Hf O O O O Hf O Hf O O O O O O O O O O O O O O O Hf Hf O Hf O Hf O O O Hf O Hf O O O O Hf O Hf O Hf Hf Hf O O O O O O O O O Hf O O O Pr Pr O Pr O Pr O", "tags": "1110111100111110000111101000101100000110110110000100000100101100011000012121212121222121221112221112222122112112122122121111221111112122122122111111111111", "positions_angstrom": [[2.859, 8.698, 13.026], [2.158, 7.973, 10.657], [2.108, 4.63, 10.098], [6.349, 4.383, 5.788], [6.945, 8.95, 9.361], [1.554, 8.171, 12.187], [1.723, 3.912, 11.508], [6.123, 5.08, 11.611], [3.03, 7.819, 6.14], [0.044, 4.913, 8.518], [10.255, 0.23, 10.118], [7.999, 3.264, 12.124], [8.284, 9.946, 11.627], [8.555, 5.354, 10.712], [3.435, 10.098, 13.581], [4.617, 9.996, 6.309], [5.6, 1.878, 5.794], [1.66, 4.864, 8.575], [2.139, 3.711, 7.542], [0.099, 4.129, 11.931], [7.382, 7.504, 11.496], [6.413, 3.455, 11.628], [2.465, 9.01, 9.454], [7.954, 4.515, 6.052], [7.104, 6.075, 10.774], [3.749, 8.804, 8.489], [10.024, 2.492, 7.474], [2.183, 3.877, 5.921], [6.382, 2.903, 10.096], [4.959, 3.397, 7.867], [0.481, 9.421, 12.239], [9.17, 3.935, 11.204], [3.728, 3.622, 5.492], [8.817, 10.15, 6.188], [9.662, 0.844, 5.457], [1.021, 2.878, 5.326], [1.15, 9.013, 8.487], [5.575, 2.766, 12.781], [6.492, 6.393, 9.308], [2.187, 6.271, 7.979], [2.588, 10.473, 10.112], [2.961, 1.263, 10.972], [5.723, 0.973, 8.267], [9.404, 8.378, 9.849], [3.368, 0.781, 12.466], [6.803, 7.678, 8.339], [1.872, 5.429, 5.513], [10.202, 9.527, 8.971], [5.679, 7.827, 7.17], [4.995, 9.916, 13.961], [5.149, 3.364, 6.24], [10.038, 2.383, 5.846], [9.385, 9.998, 7.69], [8.171, 4.303, 7.668], [5.798, 0.552, 6.685], [4.044, 2.054, 10.069], [9.48, 3.697, 8.416], [8.848, 3.365, 5.306], [9.739, 1.096, 12.883], [4.233, 8.568, 6.975], [7.992, 8.72, 10.606], [9.296, 3.041, 9.868], [7.244, 10.468, 6.305], [8.555, 5.945, 5.536], [9.135, 7.288, 6.255], [1.752, 2.301, 11.224], [5.268, 2.324, 9.057], [8.223, 7.359, 7.614], [0.26, 7.228, 6.433], [1.817, 6.752, 6.468], [8.934, 8.699, 5.453], [9.883, 10.495, 11.715], [1.033, 1.363, 22.258], [5.541, 4.66, 18.535], [3.627, 3.113, 21.173], [10.432, 8.391, 18.57], [8.876, 6.613, 21.15], [3.984, 3.079, 19.033], [2.511, 4.861, 20.877], [6.878, 4.946, 16.928], [7.756, 4.864, 20.865], [2.874, 2.915, 17.133], [4.998, 3.117, 22.646], [7.44, 10.107, 22.683], [6.292, 1.361, 22.269], [9.113, 9.922, 18.942], [3.628, 6.614, 21.17], [8.292, 3.303, 16.648], [8.874, 10.112, 21.149], [2.184, 3.11, 22.694], [9.221, 8.226, 16.937], [1.063, 6.666, 18.618], [4.233, 8.621, 16.7], [6.293, 4.862, 22.266], [10.242, 3.112, 22.625], [1.037, 4.86, 22.26], [1.613, 1.379, 17.07], [1.445, 9.134, 17.623], [8.699, 1.212, 16.401], [5.037, 1.369, 20.688], [5.038, 8.363, 20.686], [7.441, 6.613, 22.681], [2.183, 6.613, 22.687], [6.457, 10.211, 18.353], [7.757, 8.362, 20.862], [10.284, 1.366, 20.668], [6.539, 2.887, 18.332], [9.408, 5.282, 16.825], [10.285, 8.367, 20.67], [9.782, 3.338, 15.206], [4.286, 1.376, 16.954], [6.294, 8.36, 22.265], [7.911, 6.583, 17.444], [7.441, 3.114, 22.683], [1.036, 8.364, 22.257], [3.876, 6.814, 18.947], [3.626, 10.116, 21.169], [4.997, 10.116, 22.641], [6.669, 8.127, 16.993], [2.182, 10.113, 22.69], [2.889, 10.24, 17.002], [9.093, 6.606, 19.073], [5.336, 1.357, 18.658], [7.285, 9.726, 15.177], [10.243, 6.614, 22.624], [4.997, 6.614, 22.646], [5.631, 6.624, 14.576], [5.257, 8.333, 18.561], [0.878, 6.891, 12.809], [2.618, 6.181, 17.471], [9.13, 3.354, 18.692], [10.356, 4.903, 18.58], [8.874, 3.114, 21.15], [8.077, 9.956, 17.13], [2.509, 1.365, 20.875], [10.285, 4.861, 20.672], [6.399, 6.539, 18.875], [2.512, 8.366, 20.876], [5.035, 4.867, 20.687], [3.906, 10.074, 18.957], [10.241, 10.118, 22.623], [7.756, 1.362, 20.871], [1.617, 4.368, 17.781], [5.666, 8.445, 15.199], [2.272, 6.477, 15.626], [2.542, 4.405, 12.768], [4.174, 4.76, 17.033], [4.911, 4.455, 14.57], [0.596, 1.598, 14.873], [6.798, 2.942, 15.256], [0.9, 5.259, 14.361], [2.593, 10.478, 14.932], [7.275, 1.212, 13.914], [2.542, 3.312, 15.244]]}, "structure_after_r2SCAN": {"cell_angstrom": [10.5, 10.5, 28.0], "elements": "O O O O O Si Si O O O O O O O Si O O Si O O O Si Si Si Si O O Si O O O Si O Si O O O O O O O Si O O O Si O Si O O Si Si O O Si O Si O O Si Si O O O Si O Si O O Si O Si Hf Hf Hf Hf Hf O O O O Hf O O Hf O Hf Hf Hf O O O O Hf O Hf O O O O O O O O O O O O O O O Hf Hf O Hf O Hf O O O Hf O Hf O O O O Hf O Hf O Hf Hf Hf O O O O O O O O O Hf O O O Pr Pr O Pr O Pr O", "tags": "1110111100111110000111101000101100000110110110000100000100101100011000012121212121222121221112221112222122112112122122121111221111112122122122111111111111", "positions_angstrom": [[3.051, 8.639, 12.862], [2.162, 7.938, 10.604], [2.149, 4.578, 10.062], [6.349, 4.383, 5.788], [6.966, 8.952, 9.363], [1.649, 8.155, 12.161], [1.778, 3.904, 11.482], [6.136, 5.064, 11.573], [3.03, 7.819, 6.14], [0.044, 4.913, 8.518], [10.296, 0.231, 10.092], [8.055, 3.271, 12.091], [8.378, 9.932, 11.614], [8.581, 5.368, 10.708], [3.765, 9.985, 13.391], [4.617, 9.996, 6.309], [5.6, 1.878, 5.794], [1.66, 4.864, 8.575], [2.139, 3.711, 7.542], [0.174, 4.175, 11.897], [7.414, 7.51, 11.497], [6.468, 3.444, 11.599], [2.462, 9.011, 9.441], [7.954, 4.515, 6.052], [7.126, 6.084, 10.776], [3.749, 8.804, 8.489], [10.024, 2.492, 7.474], [2.183, 3.877, 5.921], [6.425, 2.874, 10.073], [4.959, 3.397, 7.867], [0.614, 9.443, 12.224], [9.229, 3.962, 11.197], [3.728, 3.622, 5.492], [8.817, 10.15, 6.188], [9.662, 0.844, 5.457], [1.021, 2.878, 5.326], [1.15, 9.013, 8.487], [5.632, 2.766, 12.748], [6.5, 6.4, 9.314], [2.187, 6.271, 7.979], [2.578, 10.491, 10.06], [3.025, 1.248, 10.932], [5.723, 0.973, 8.267], [9.428, 8.364, 9.841], [3.619, 0.695, 12.322], [6.803, 7.678, 8.339], [1.872, 5.429, 5.513], [10.202, 9.527, 8.971], [5.679, 7.827, 7.17], [5.345, 9.756, 13.65], [5.149, 3.364, 6.24], [10.038, 2.383, 5.846], [9.385, 9.998, 7.69], [8.171, 4.303, 7.668], [5.798, 0.552, 6.685], [4.032, 2.1, 10.012], [9.48, 3.697, 8.416], [8.848, 3.365, 5.306], [9.864, 1.11, 12.817], [4.233, 8.568, 6.975], [8.025, 8.717, 10.6], [9.344, 3.048, 9.874], [7.244, 10.468, 6.305], [8.555, 5.945, 5.536], [9.135, 7.288, 6.255], [1.835, 2.276, 11.338], [5.287, 2.331, 9.044], [8.223, 7.359, 7.614], [0.26, 7.228, 6.433], [1.817, 6.752, 6.468], [8.934, 8.699, 5.453], [9.988, 10.483, 11.692], [1.73, 1.242, 21.899], [6.16, 4.578, 18.156], [4.324, 2.992, 20.814], [11.04, 8.256, 18.215], [9.572, 6.492, 20.791], [4.629, 2.972, 18.669], [3.208, 4.741, 20.519], [7.582, 4.813, 16.653], [8.453, 4.743, 20.506], [3.463, 2.786, 16.797], [5.695, 2.996, 22.288], [8.137, 9.987, 22.324], [6.989, 1.241, 21.91], [9.734, 9.776, 18.592], [4.325, 6.494, 20.812], [8.849, 3.111, 16.383], [9.57, 9.992, 20.79], [2.881, 2.99, 22.336], [9.832, 8.126, 16.555], [1.738, 6.574, 18.246], [4.756, 8.417, 16.421], [6.989, 4.742, 21.908], [10.939, 2.992, 22.266], [1.734, 4.74, 21.901], [2.219, 1.259, 16.958], [2.031, 8.945, 17.207], [9.507, 1.024, 16.178], [5.734, 1.248, 20.329], [5.735, 8.242, 20.328], [8.138, 6.492, 22.322], [2.88, 6.493, 22.328], [7.063, 10.088, 17.988], [8.454, 8.242, 20.504], [10.981, 1.246, 20.31], [7.185, 2.795, 18.092], [10.144, 5.282, 16.452], [10.982, 8.246, 20.311], [10.223, 3.254, 14.893], [4.882, 1.256, 16.606], [6.991, 8.24, 21.906], [8.544, 6.478, 17.098], [8.137, 2.993, 22.324], [1.733, 8.243, 21.899], [4.579, 6.607, 18.594], [4.322, 9.995, 20.811], [5.693, 9.995, 22.283], [7.26, 7.98, 16.619], [2.879, 9.993, 22.332], [3.467, 10.143, 16.788], [9.759, 6.501, 18.712], [5.97, 1.276, 18.292], [7.759, 9.696, 14.881], [10.94, 6.493, 22.266], [5.694, 6.494, 22.288], [6.022, 6.597, 14.202], [5.912, 8.206, 18.217], [0.96, 6.928, 12.86], [3.291, 6.114, 17.103], [9.814, 3.261, 18.363], [11.028, 4.808, 18.232], [9.571, 2.993, 20.791], [8.687, 9.829, 16.781], [3.206, 1.245, 20.516], [10.982, 4.741, 20.313], [7.074, 6.444, 18.546], [3.209, 8.246, 20.518], [5.732, 4.747, 20.328], [4.542, 9.947, 18.631], [10.938, 9.998, 22.265], [8.453, 1.242, 20.513], [2.306, 4.3, 17.496], [6.163, 8.35, 14.891], [2.945, 6.112, 15.19], [2.661, 4.502, 12.65], [4.793, 4.639, 16.615], [4.671, 4.705, 14.075], [0.976, 1.402, 14.782], [7.339, 2.559, 15.264], [1.002, 5.205, 14.358], [3.025, 10.386, 14.77], [7.464, 1.142, 13.63], [2.811, 3.13, 14.978]]}, "notes_on_the_results": {"known_limit": "Where our DFT code holds a lanthanide's 4f shell in the core, it uses pslibrary's PAW files with an added f projector. That projector was set by agreement with VASP, so a repeat in VASP isn't wholly independent. "}, "run_times": ["melt and quench of 2 cells with the learned potential PET-MAD, 64 runs (154 atoms): 2,975 to 7,373 s each on 4 vCPUs (AMD EPYC, Intel Xeon).", "r²SCAN relaxation in our DFT code, 128 runs (154 atoms): 126 to 710 s each on 16 vCPUs (AMD EPYC, Intel Xeon).", "HSE06 single point in our DFT code, 4 runs (154 atoms): 412 to 942 s each on 16 vCPUs (AMD EPYC, Intel Xeon)."]}